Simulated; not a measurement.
{"series": "Ions by the loss of NMe2 from HfClₙ(NMe2)2, in the gas", "what_changes": "the number of Cl ligands, n", "about": "These values are gathered from the members' own records, and the series may have further members that aren't given here. A pair of members is compared in the methods that have both. The methods disagree on it if two put it in opposite orders, each by more than any stated margin, and it's otherwise too close to tell if one is within that margin. Signs are counted likewise. A percentage is null where the mean size is within the margin. Agreement between methods doesn't show that they're right.", "quantities": [{"quantity": "the threshold at 0 K of dissociative attachment, with the electron on what is lost, in eV", "methods_and_checks": ["A threshold is the least energy that an electron has to bring for the parts at rest, with no barrier or resonance calculated, and a negative one means that the step gives out energy. Single points in PySCF, in a triple-zeta basis with diffuse functions (quadruple zeta for CCSD(T)), on ωB97X-D3(BJ) structures, with a shared spin–orbit shift and, unless the value is vertical, zero-point energy. A member may never have been made. Each ion has the lowest form that any start reached. Other isomers weren't searched for, and may lie lower. Thresholds of attachment aren't checked against measurements."], "members": [{"member": "e⁻ + Hf(NMe2)2 → Hf(NMe2) + NMe2⁻", "ωB97M-V": 3.42, "PBE0-D3(BJ)": 3.42, "r²SCAN-D4": 3.29, "B2GP-PLYP-D3(BJ)": 3.55, "CCSD(T)": 3.55}, {"member": "e⁻ + HfCl(NMe2)2 → HfCl(NMe2) + NMe2⁻", "ωB97M-V": 3.32, "PBE0-D3(BJ)": 3.56, "r²SCAN-D4": 3.55, "B2GP-PLYP-D3(BJ)": 3.47}, {"member": "e⁻ + HfCl2(NMe2)2 → HfCl2(NMe2) + NMe2⁻", "ωB97M-V": 3.69, "PBE0-D3(BJ)": 3.61, "r²SCAN-D4": 3.53, "B2GP-PLYP-D3(BJ)": 3.79}], "agreement": {"margin": 0.05, "all methods": {"on_each_member's_sign": {"agree": 3, "disagree": 0}, "on_each_pair's_order": {"agree": 1, "disagree": 1, "too_close_to_tell": 1}}, "PBE0-D3(BJ) against ωB97M-V": {"on_each_member's_sign": {"agree": 3, "disagree": 0}, "on_each_pair's_order": {"agree": 1, "disagree": 1, "too_close_to_tell": 1}, "mean_difference": 0.0533, "mean_absolute_difference_as_percent_of_the_mean_size": 3.1, "mean_absolute_difference_in_changes_between_members_as_percent_of_their_mean_size": 86.5}, "r²SCAN-D4 against ωB97M-V": {"on_each_member's_sign": {"agree": 3, "disagree": 0}, "on_each_pair's_order": {"agree": 1, "disagree": 1, "too_close_to_tell": 1}, "mean_difference": -0.02, "mean_absolute_difference_as_percent_of_the_mean_size": 5.0, "mean_absolute_difference_in_changes_between_members_as_percent_of_their_mean_size": 105.4}, "B2GP-PLYP-D3(BJ) against ωB97M-V": {"on_each_member's_sign": {"agree": 3, "disagree": 0}, "on_each_pair's_order": {"agree": 3, "disagree": 0}, "mean_difference": 0.127, "mean_absolute_difference_as_percent_of_the_mean_size": 3.6, "mean_absolute_difference_in_changes_between_members_as_percent_of_their_mean_size": 13.5}}}, {"quantity": "the threshold at 0 K of dissociative ionisation, in eV", "methods_and_checks": ["A threshold is the least energy that an electron has to bring for the parts at rest, with no barrier or resonance calculated, and a negative one means that the step gives out energy. Single points in PySCF, in a triple-zeta basis with diffuse functions (quadruple zeta for CCSD(T)), on ωB97X-D3(BJ) structures, with a shared spin–orbit shift and, unless the value is vertical, zero-point energy. A member may never have been made. Each ion has the lowest form that any start reached. Other isomers weren't searched for, and may lie lower. The check that follows covers only the members that are marked as within it. On 16 measured thresholds of dissociative ionisation (of halomethanes, three hydrides and three carbonyls), ωB97M-V is off by a mean of 0.25 eV (2.1%), which passes the limit of 3% that was set beforehand, as do its trends."], "members": [{"member": "e⁻ + Hf(NMe2)2 → Hf(NMe2)⁺ + NMe2 + 2 e⁻", "note": "In the reference determinant of CCSD(T), Hf(NMe2)⁺ is a mixture of spins (⟨S²⟩ is 0.42, against 0.00 for a pure singlet), which makes CCSD(T) less sure.", "ωB97M-V": 9.78, "PBE0-D3(BJ)": 9.71, "r²SCAN-D4": 9.57, "B2GP-PLYP-D3(BJ)": 9.82, "CCSD(T)": 9.99}, {"member": "e⁻ + HfCl(NMe2)2 → HfCl(NMe2)⁺ + NMe2 + 2 e⁻", "ωB97M-V": 10.43, "PBE0-D3(BJ)": 10.3, "r²SCAN-D4": 10.29, "B2GP-PLYP-D3(BJ)": 10.42}, {"member": "e⁻ + HfCl2(NMe2)2 → HfCl2(NMe2)⁺ + NMe2 + 2 e⁻", "ωB97M-V": 10.96, "PBE0-D3(BJ)": 10.81, "r²SCAN-D4": 10.76, "B2GP-PLYP-D3(BJ)": 11.01}], "agreement": {"margin": 0.05, "all methods": {"on_each_member's_sign": {"agree": 3, "disagree": 0}, "on_each_pair's_order": {"agree": 3, "disagree": 0}}, "PBE0-D3(BJ) against ωB97M-V": {"on_each_member's_sign": {"agree": 3, "disagree": 0}, "on_each_pair's_order": {"agree": 3, "disagree": 0}, "mean_difference": -0.117, "mean_absolute_difference_as_percent_of_the_mean_size": 1.1, "mean_absolute_difference_in_changes_between_members_as_percent_of_their_mean_size": 6.8}, "r²SCAN-D4 against ωB97M-V": {"on_each_member's_sign": {"agree": 3, "disagree": 0}, "on_each_pair's_order": {"agree": 3, "disagree": 0}, "mean_difference": -0.183, "mean_absolute_difference_as_percent_of_the_mean_size": 1.8, "mean_absolute_difference_in_changes_between_members_as_percent_of_their_mean_size": 5.9}, "B2GP-PLYP-D3(BJ) against ωB97M-V": {"on_each_member's_sign": {"agree": 3, "disagree": 0}, "on_each_pair's_order": {"agree": 3, "disagree": 0}, "mean_difference": 0.0267, "mean_absolute_difference_as_percent_of_the_mean_size": 0.3, "mean_absolute_difference_in_changes_between_members_as_percent_of_their_mean_size": 5.1}}}, {"quantity": "the threshold at 0 K of dissociative attachment, with the electron on what remains, in eV", "methods_and_checks": ["A threshold is the least energy that an electron has to bring for the parts at rest, with no barrier or resonance calculated, and a negative one means that the step gives out energy. Single points in PySCF, in a triple-zeta basis with diffuse functions (quadruple zeta for CCSD(T)), on ωB97X-D3(BJ) structures, with a shared spin–orbit shift and, unless the value is vertical, zero-point energy. A member may never have been made. Each ion has the lowest form that any start reached. Other isomers weren't searched for, and may lie lower. Thresholds of attachment aren't checked against measurements."], "members": [{"member": "e⁻ + HfCl(NMe2)2 → HfCl(NMe2)⁻ + NMe2", "ωB97M-V": 3.24, "PBE0-D3(BJ)": 3.3, "r²SCAN-D4": 3.36, "B2GP-PLYP-D3(BJ)": 3.38}, {"member": "e⁻ + HfCl2(NMe2)2 → HfCl2(NMe2)⁻ + NMe2", "ωB97M-V": 3.3, "PBE0-D3(BJ)": 3.29, "r²SCAN-D4": 3.29, "B2GP-PLYP-D3(BJ)": 3.41}], "agreement": {"margin": 0.05, "all methods": {"on_each_member's_sign": {"agree": 2, "disagree": 0}, "on_each_pair's_order": {"agree": 0, "disagree": 1}}, "PBE0-D3(BJ) against ωB97M-V": {"on_each_member's_sign": {"agree": 2, "disagree": 0}, "on_each_pair's_order": {"agree": 0, "disagree": 0, "too_close_to_tell": 1}, "mean_difference": 0.025, "mean_absolute_difference_as_percent_of_the_mean_size": 1.1, "mean_absolute_difference_in_changes_between_members_as_percent_of_their_mean_size": 116.7}, "r²SCAN-D4 against ωB97M-V": {"on_each_member's_sign": {"agree": 2, "disagree": 0}, "on_each_pair's_order": {"agree": 0, "disagree": 1}, "mean_difference": 0.055, "mean_absolute_difference_as_percent_of_the_mean_size": 2.0, "mean_absolute_difference_in_changes_between_members_as_percent_of_their_mean_size": 216.7}, "B2GP-PLYP-D3(BJ) against ωB97M-V": {"on_each_member's_sign": {"agree": 2, "disagree": 0}, "on_each_pair's_order": {"agree": 0, "disagree": 0, "too_close_to_tell": 1}, "mean_difference": 0.125, "mean_absolute_difference_as_percent_of_the_mean_size": 3.8, "mean_absolute_difference_in_changes_between_members_as_percent_of_their_mean_size": 50.0}}}]}